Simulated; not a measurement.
{"formula": "Zn4B6O13", "space_group": "I-43m", "property": "surface energy and band edges", "of": {"face": "(1 1 0)", "terminations": ["half a plane of Zn, with 2 O at 0.74 Å beneath it as cut", "half a plane of Zn, with 3 O at 0.15 Å beneath it as cut"]}, "method": {"name": "r²SCAN on a slab, with HSE06 for the band edges that are marked so", "program": "dft", "known_error": "In our tests on ten faces, ionisation energies were on average 0.4 eV off in HSE06 and 0.8 in r²SCAN, and up to 1.1 and 1.7 too low (MgO), and seven faces' affinities 0.3 and 0.4 eV off on average, and up to 0.9 and 1.2; the surface energy is untested."}, "notes": ["The cut parts groups that share a corner in the crystal, and leaves the bridging O on only one of them. Such a face may bond again in a way that wasn't found, and lie much lower.", "The band edges are the crystal's own, and leave out the face's states in the gap, which either side may hold.", "The cut leaves half of one plane on each side, and a face that ends in a whole plane can have very different values.", "The slab's two sides differ, so its energy and stress are their means, and any pair of numbers is in the order of the terminations.", "The slab is bare and stoichiometric. A learned potential (PET-OMat) chose its cut and starting positions, from which r²SCAN relaxed it, with its middle held. A reconstruction may have been missed.", "The remaining notes are on the crystal's structure and ground state.", "The gap in r²SCAN is typically 20 to 30% too narrow, by our tests."], "caution": "Some of these results are doubtful; see the notes after them.", "structure": {"cell": {"a": 7.462}, "sites": [["Zn", "8c", 0.1527, 0.1527, 0.1527], ["B", "12d", 0.25, 0.5, 0], ["O", "2a", 0, 0, 0], ["O", "24g", 0.14, 0.14, 0.4151]], "relaxed_in": "r²SCAN", "starting_structure": "a measured one from the Crystallography Open Database", "slab": {"atoms": 138, "thickness_A": 15.8, "surface_cell": {"a": 6.46, "b": 12.38, "gamma": 100.0}}}, "values": {"mean_surface_energy_J_per_m2": 1.25, "ionisation_energy_eV": [7.13, 7.79], "electron_affinity_eV": [3.02, 3.68], "ionisation_energy_hse06_eV": [7.95, 8.66], "electron_affinity_hse06_eV": [2.47, 3.18], "filled_surface_states_above_valence_top_eV": 0.72, "empty_surface_states_below_conduction_bottom_eV": 1.11, "mean_tensile_surface_stress_averaged_over_directions_N_per_m": 0.7, "outer_atoms_move_out_from_slab_middle_A": [{"Zn": -0.3}, {"Zn": -0.29}]}, "ground_state": {"method": "r²SCAN", "program": "dft", "energy_above_hull_meV_per_atom": 0, "magnetic_order": "none"}, "notes_on_the_results": {"notes": ["Relaxing moves Zn atoms by up to 2.0 Å, so the values are of a face that has rearranged, and may no longer end as it was cut.", "The face's states suggest that broken B–O bonds are left dangling, and a face that rebonds can have a far lower energy and other band edges.", "The cut breaks 10.2 B–O (1.47 Å) and 5.1 Zn–O (1.96 to 1.97 Å) bonds per nm², for the two new faces together.", "Another cut of this face gives 1.41 J/m²."]}, "run_times": {"this_property": ["The learned potential PET-OMat, first guess at the structure, which DFT may not use (23 atoms): 10 s on 4 vCPUs (Intel Xeon).", "The learned potential PET-OMat, screening and relaxations of candidate slabs, 6 runs: from 92 s (at most 128 atoms, 1 face) to 5.0 min (at most 128 atoms, 5 faces) on 16 vCPUs, summing to 17 min.", "r²SCAN single point, 25 runs: from 12 s (92 atoms, 2 k-points, cell with vacuum) to 12 min (184 atoms, 40 k-points, cell with vacuum) on 16 vCPUs (AMD EPYC), summing to 63 min.", "r²SCAN single point, 7 runs: from 11 s (23 atoms, 48 k-points) to 43 s (46 atoms, 40 k-points) on 4 vCPUs (AMD EPYC), summing to 2.3 min.", "r²SCAN relaxation in a fixed cell, 4 runs (cell with vacuum): from 21 s (46 atoms, 9 k-points, 7 steps) to 98 s (92 atoms, 6 k-points, 14 steps) on 16 vCPUs (AMD EPYC), summing to 3.9 min.", "r²SCAN single point with band energies, 2 runs (cell with vacuum): 45 s (69 atoms, 16 k-points, bands at 20 k-points) and 2.2 min (138 atoms, 8 k-points, bands at 17 k-points) on 16 vCPUs (AMD EPYC).", "r²SCAN single point with band energies, 2 runs (23 atoms, bands at 1 k-point): 6 s (3×3×3 k-mesh) and 7 s (32 k-points) on 4 vCPUs (AMD EPYC).", "HSE06 single point with band energies (23 atoms, 3×3×3 k-mesh, bands at 1 k-point): 11 s on 16 vCPUs (AMD EPYC).", "HSE06 single point, 2 runs (cell with vacuum): 27 s (46 atoms, 4 k-points) and 49 s (92 atoms, 2 k-points) on 16 vCPUs (AMD EPYC).", "Together these used 24 vCPU-hours.", "These runs were for 8 cuts of its faces together."]}}